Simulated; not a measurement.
{"title": "First ligand exchange, on hydroxylated monoclinic ZrO₂(-111), with 4.5 bridging OH per nm²: SiH(NMe₂)₃ binds at O–H and loses NMe₂ as HNMe₂", "sort": "first ligand exchange", "process": "Steps of this sort occur in a precursor's half-cycle of atomic layer deposition. These molecules and this surface are one of many combinations that were calculated for comparison, and need not be a working process.", "equation": "O–H* + SiH(NMe₂)₃ → O–SiH(NMe₂)₂* + HNMe₂", "notation": "A star marks what is bound to the surface. NMe₂ is dimethylamido.", "surface": "hydroxylated monoclinic ZrO₂(-111), with 4.5 bridging OH per nm²", "molecules": ["SiH(NMe₂)₃, tris(dimethylamino)silane (3DMAS)", "HNMe₂, dimethylamine"], "series": [{"series": "on several surfaces: SiH(NMe₂)₃ binds at X–H and loses NMe₂ as HNMe₂", "what_changes": "the surface", "here": "hydroxylated monoclinic ZrO₂(-111), with 4.5 bridging OH per nm²"}, {"series": "on hydroxylated monoclinic ZrO₂(-111), with 4.5 bridging OH per nm²: a precursor of Si binds at O–H and loses NMe₂ as HNMe₂", "what_changes": "the rest of the precursor", "here": "SiH(NMe₂)₃"}], "method": {"slab": "The slab was cut from the bulk crystal, with 3 trilayers, of which the lowest is held. Water was split on it, at places that were sought with the learned potential PET-MAD and ranked in r²SCAN+rVV10. Its back has the same ending, which is held too. The cell has r²SCAN+rVV10's own lattice constants. Every OH bridges two Zr, whereas half of those on the like face of HfO₂ are terminal, so the two differ in their sites as well as their cation. For this record DFT relaxed all but the 45 held atoms of the slab's 126 (Zr₃₆H₁₂O₇₈), in a periodic cell of 11.97 by 12.18 Å at 114° (1.33 nm²) that is 27.5 Å high.", "dft": "Plane-wave PAW DFT in our DFT code, with a cutoff of 540 eV (around which the plane waves fade out), the Γ point alone, Gaussian smearing of 0.01 eV and a dipole correction. Each gas is one molecule in a box, at the same cutoff. Structures were converged on r²SCAN+rVV10's own forces, to 0.03 eV/Å unless a doubt says otherwise, by our optimiser, in which a learned potential only chooses the next point. Each energy is then a single point with a search for lower electronic states, magnetic ones included. The values in HSE06-D3(BJ), rev-vdW-DF2, RPBE and ωB97M-V are such single points on r²SCAN+rVV10's structures, and not those methods' own minima or saddles. RPBE has no dispersion term, so can put a state that dispersion binds, as it does a large adsorbed molecule, far too high.", "search": "Paths were searched with the potential PET-MAD (PET-MAD-S 1.6, learned from r²SCAN without spin), with D3(BJ) added. From 12 choices of reacting atoms it relaxed 288 poses with the bonds half made, tried to climb from 33 of them to saddles, and drove the bonds from 20 other starts, and found 46 paths, repeats included. The choices were of these sorts: at an OH bonded to two Zr, with that group's own hydrogen; at an O atom bonded to three Zr, with the proton of a neighbour, an OH bonded to two Zr. A second learned potential made 177 further searches for saddles and relaxed 200 poses of the adsorbed gas. 7 of the lowest paths were then tried in DFT. The record gives one that runs downhill from the gas if there is one, and otherwise the lowest, preferring those without side reactions. Each saddle has a negative curvature in DFT, and was followed down on both sides. A lower path, or another reaction altogether, may exist. Any barrier between the gas and the path's start wasn't searched for in DFT.", "zero_point_terms": "They are harmonic, from the vibrations of 20 atoms at and around the reacting bonds, with all the others held. Each is for r²SCAN+rVV10's own states, and needn't suit a method whose value is between others. None is given for a value whose free molecule isn't wholly among those atoms.", "warnings": "The optimiser's points go through the program's interface for dynamics, which can warn of a trajectory's energy whenever the search jumps to an unrelated structure. A real change of electronic state at a given structure shows against its single point, and is then listed as a doubt."}, "known_errors": ["This sort of step missed our check against measurements. Against 4 measured apparent activation energies, of silanes with silica's OH and of water with Al–CH₃, with zero-point terms added, r²SCAN+rVV10 was off by 0.27 eV on average (31% of their mean size), and too low in 2. On the same structures the error was 0.26 eV (30%) in HSE06-D3(BJ), 0.28 eV (33%) in rev-vdW-DF2, 0.48 eV (56%) in RPBE. Of 5 differences over 0.3 eV between those cases, r²SCAN+rVV10 had the right sign in 3, and was off by 0.45 eV (55%) on average. One reference was measured in supercritical CO₂, and one is our slope through two measured rates. No barrier of a metal precursor, or on a nitride, was checked. As a rough test of energies, one molecule's ligand exchanges in r²SCAN+rVV10 released this share of a whole cycle's measured heat, which includes the film's condensation: 72% for Al₂O₃.", "In 97 random steps of this kind, searched with one potential, a second search with twice the tries found a path more than 0.1 eV lower, or one with no barrier, in 16, where barriers averaged 0.9 eV. Three slower ones hadn't ended, and neither search can find a mechanism that wasn't among its routes.", "On our structures, mostly of non-metals, VASP's single points repeated 133 of r²SCAN+rVV10's barriers to 0.008 eV on average (1% of their mean size), and 159 reaction energies to 0.012 eV (1%). A finer k-mesh moved such values by under 0.01 eV on average (under 1%), and by 0.17 eV at most.", "Energies are electronic ones, extrapolated to no smearing, with no zero-point, thermal or entropy terms and no spin–orbit coupling. They hold for this slab and coverage, and the slab's size wasn't varied for this case."], "doubts": ["Some of these results are doubtful; see the notes after them."], "reacting_bonds": {"site_and_mechanism": "at an O atom bonded to three Zr, with the proton of a neighbour, an OH bonded to two Zr", "bonds_to_form": ["H121–N130", "Si127–O113"], "bonds_to_break": ["O115–H121"], "bonds_free_to_break_or_stay": ["Si127–N130"]}, "outcome": "Two saddles were found on the path. The path's largest rise is from the path's end to the products apart.", "values": [{"quantity": "barrier", "definition": "The energy of saddle 2 less that of the adsorbed complex. It's the path's largest rise from a minimum to a later saddle. The path itself starts 0.17 eV above the latter, and no barrier between those two was calculated. In RPBE, another of the path's saddles or minima gives a larger value, which is the one given.", "eV": {"r²SCAN+rVV10": 0.55, "HSE06-D3(BJ)": 0.54, "rev-vdW-DF2": 0.55, "RPBE": 0.8, "ωB97M-V": 0.62}, "agreement": "The slab's 4 methods with dispersion span 0.08 eV, or 15% of r²SCAN+rVV10's value.", "zero_point_term_to_add_eV": {"r²SCAN+rVV10": -0.01}}, {"quantity": "saddle's energy from the gas", "definition": "The energy of saddle 2 less that of the reactants apart. It's negative where the saddle lies below the gas's level. In RPBE, another of the path's saddles or minima gives a larger value, which is the one given.", "eV": {"r²SCAN+rVV10": -0.78, "HSE06-D3(BJ)": -1.01, "rev-vdW-DF2": -0.51, "RPBE": 1.72, "ωB97M-V": -0.87}, "agreement": "The slab's 4 methods with dispersion agree on the sign, and span 0.50 eV, or 64% of r²SCAN+rVV10's value. RPBE, without dispersion, has the opposite sign to r²SCAN+rVV10."}, {"quantity": "reverse barrier", "definition": "The energy of saddle 2 less that of the path's end. It's the largest such rise on the way back from the path's end. In RPBE, another of the path's saddles or minima gives a larger value, which is the one given.", "eV": {"r²SCAN+rVV10": 0.85, "HSE06-D3(BJ)": 0.86, "rev-vdW-DF2": 0.82, "RPBE": 0.93, "ωB97M-V": 0.87}, "agreement": "The slab's 4 methods with dispersion span 0.05 eV, or 6% of r²SCAN+rVV10's value.", "zero_point_term_to_add_eV": {"r²SCAN+rVV10": 0.0}}, {"quantity": "largest rise", "definition": "Each method's own largest rise from one state to a later one, between the reactants and the products, among the states that it calculated. In r²SCAN+rVV10 it's from the path's end to the products apart.", "eV": {"r²SCAN+rVV10": 0.76, "HSE06-D3(BJ)": 0.84, "rev-vdW-DF2": 0.7, "RPBE": 1.72, "ωB97M-V": 0.76}, "agreement": "The slab's 4 methods with dispersion span 0.14 eV, or 18% of r²SCAN+rVV10's value.", "zero_point_term_to_add_eV": {"r²SCAN+rVV10": -0.06}}, {"quantity": "adsorption energy", "definition": "The energy of the adsorbed complex less that of the reactants apart. It's negative where the gas binds. The value includes a change of the surface's own, in which Zr104–O120 parted. Places near the reacting sites were searched, and DFT also began from the lowest pose of a separate search over the whole face.", "eV": {"r²SCAN+rVV10": -1.33, "HSE06-D3(BJ)": -1.55, "rev-vdW-DF2": -1.06, "RPBE": 0.91, "ωB97M-V": -1.49}, "agreement": "The slab's 4 methods with dispersion agree on the sign, and span 0.49 eV, or 37% of r²SCAN+rVV10's value. RPBE, without dispersion, has the opposite sign to r²SCAN+rVV10."}, {"quantity": "reaction energy", "definition": "The energy of the products apart less that of the reactants apart. It's negative where the step releases energy. The surface after was relaxed from this path's end, and may not be in its lowest form.", "eV": {"r²SCAN+rVV10": -0.87, "HSE06-D3(BJ)": -1.04, "rev-vdW-DF2": -0.64, "RPBE": 0.71, "ωB97M-V": -0.99}, "agreement": "The slab's 4 methods with dispersion agree on the sign, and span 0.40 eV, or 46% of r²SCAN+rVV10's value. RPBE, without dispersion, has the opposite sign to r²SCAN+rVV10."}, {"quantity": "reaction energy to the lowest product found", "definition": "The same equation's energy, to the lowest product of a separate search over sites and conformers, which a learned potential proposed and DFT relaxed. No path to that product was calculated. This case's series take this value. Its route or site, before it relaxed: at an OH bonded to two Zr, with that group's own hydrogen. In it O118 is bonded to Si127, Zr98 and Zr91; Si127 is bonded to H128, O118, N139 and N148.", "eV": {"r²SCAN+rVV10": -1.59, "HSE06-D3(BJ)": -1.73, "rev-vdW-DF2": -1.37, "RPBE": -0.42, "ωB97M-V": -1.7}, "agreement": "The slab's 4 methods with dispersion agree on the sign, and span 0.36 eV, or 23% of r²SCAN+rVV10's value. RPBE, without dispersion, has the same sign as r²SCAN+rVV10."}, {"quantity": "reaction energy before anything leaves", "definition": "The energy of the path's end less that of the reactants apart.", "eV": {"r²SCAN+rVV10": -1.63, "HSE06-D3(BJ)": -1.88, "rev-vdW-DF2": -1.34, "RPBE": 0.78, "ωB97M-V": -1.74}, "agreement": "The slab's 4 methods with dispersion agree on the sign, and span 0.54 eV, or 33% of r²SCAN+rVV10's value. RPBE, without dispersion, has the opposite sign to r²SCAN+rVV10."}, {"quantity": "desorption energy of what leaves", "definition": "The energy of the products apart less that of the path's end. It includes the surface's relaxation afterwards, and no barrier to it was searched for.", "eV": {"r²SCAN+rVV10": 0.76, "HSE06-D3(BJ)": 0.84, "rev-vdW-DF2": 0.7, "RPBE": -0.07, "ωB97M-V": 0.76}, "agreement": "The slab's 4 methods with dispersion agree on the sign, and span 0.14 eV, or 18% of r²SCAN+rVV10's value. RPBE, without dispersion, has the opposite sign to r²SCAN+rVV10.", "zero_point_term_to_add_eV": {"r²SCAN+rVV10": -0.06}}], "rate_constants": {"about": "log₁₀ of rates in s⁻¹ over one saddle at one site, by harmonic transition-state theory. Each takes its method's energies, and r²SCAN+rVV10's quantum vibrations of the atoms that the zero-point terms cover, with those under 50 cm⁻¹ raised to that. The spread is that of the methods with dispersion. It isn't the whole error, since tunnelling, other paths, anharmonic motion and the other atoms' entropy are left out. None is given where a barrier is too low for the theory, or from a molecule that the method binds by under 3kT. They haven't been checked against measurements, and aren't rates of growth or etching.", "tables": [{"of": "From the adsorbed complex over saddle 2. The molecule can desorb instead, so this doesn't rank gases by how readily they react. In RPBE another saddle or minimum gives a larger rise, so there the step is probably slower. Another stretch of the step rises by more than this barrier, so the whole step can be slower.", "rates": [{"celsius": 100, "log10_per_second": {"r²SCAN+rVV10": 6.2, "HSE06-D3(BJ)": 6.4, "rev-vdW-DF2": 6.2, "RPBE": null, "ωB97M-V": 5.2}, "spread_in_decades": 1.2}, {"celsius": 200, "log10_per_second": {"r²SCAN+rVV10": 7.8, "HSE06-D3(BJ)": 7.9, "rev-vdW-DF2": 7.8, "RPBE": null, "ωB97M-V": 7.0}, "spread_in_decades": 0.9}, {"celsius": 300, "log10_per_second": {"r²SCAN+rVV10": 8.8, "HSE06-D3(BJ)": 8.9, "rev-vdW-DF2": 8.8, "RPBE": null, "ωB97M-V": 8.2}, "spread_in_decades": 0.7}, {"celsius": 400, "log10_per_second": {"r²SCAN+rVV10": 9.6, "HSE06-D3(BJ)": 9.6, "rev-vdW-DF2": 9.6, "RPBE": null, "ωB97M-V": 9.0}, "spread_in_decades": 0.6}]}, {"of": "Backwards from the path's end over saddle 2. The molecule can desorb instead, so this doesn't rank gases by how readily they react. In RPBE another saddle or minimum gives a larger rise, so there the step is probably slower.", "rates": [{"celsius": 100, "log10_per_second": {"r²SCAN+rVV10": 1.0, "HSE06-D3(BJ)": 0.8, "rev-vdW-DF2": 1.4, "RPBE": null, "ωB97M-V": 0.7}, "spread_in_decades": 0.7}, {"celsius": 200, "log10_per_second": {"r²SCAN+rVV10": 3.4, "HSE06-D3(BJ)": 3.3, "rev-vdW-DF2": 3.7, "RPBE": null, "ωB97M-V": 3.2}, "spread_in_decades": 0.5}, {"celsius": 300, "log10_per_second": {"r²SCAN+rVV10": 5.0, "HSE06-D3(BJ)": 4.9, "rev-vdW-DF2": 5.3, "RPBE": null, "ωB97M-V": 4.8}, "spread_in_decades": 0.5}, {"celsius": 400, "log10_per_second": {"r²SCAN+rVV10": 6.1, "HSE06-D3(BJ)": 6.0, "rev-vdW-DF2": 6.3, "RPBE": null, "ωB97M-V": 6.0}, "spread_in_decades": 0.3}]}]}, "notes": ["The first path began above the adsorbed complex, and had its top at -0.53 eV from the reactants apart in r²SCAN+rVV10. So the potential also drove the step's bonds from that complex, and DFT tried the lowest of those paths. This record gives the second path. The first's last energy is -0.65 eV."], "states": {"about": "All of these are r²SCAN+rVV10's, unless a key names another method. An atom's number is its place in the cell, and a bonded neighbour is any atom within about 1.3 times the sum of the covalent radii, which at a saddle can be a mere contact. Energies count from the surface before the step, with any arriving gas far away. An imaginary wavenumber is from DFT's curvature along a direction that the optimiser's model gave, so its size is a lower limit. Stiff vibrations are the harmonic ones above 1300 cm⁻¹, of the atoms around the reacting bonds alone. A slab's gap and edges are those of the whole thin slab at its k-points, surface states and underside included, so they aren't the material's own. Where a molecule has no bound empty level, its LUMO is a state of its box. The dipole is the whole cell's, and is positive where its positive end is on top.", "in_order": [{"state": "the surface before the step", "is": "a minimum", "lengths_Å": {"O115–H121": 0.96}, "stiff_vibrations_per_cm": [3807], "bonded_neighbours_Å": {"O113": "Zr100 2.10, Zr92 2.10, Zr104 2.18", "O115": "H121 0.96, Zr92 2.22, Zr105 2.22", "H121": "O115 0.96"}, "bader_charges_e": {"O113": -1.33, "O115": -1.28, "H121": 0.57}, "gap_eV": {"r²SCAN+rVV10": 4.43, "HSE06-D3(BJ)": 5.56}, "band_edges_from_the_vacuum_eV": {"r²SCAN+rVV10": {"highest_filled": -6.52, "lowest_empty": -2.09}, "HSE06-D3(BJ)": {"highest_filled": -7.22, "lowest_empty": -1.67}}, "dipole_e_Å": 0.0}, {"state": "the arriving gas", "is": "a molecule of SiC₆H₁₉N₃", "lengths_Å": {"Si127–N130": 1.71}, "bonded_neighbours_Å": {"Si127": "H128 1.49, N130 1.71, N148 1.72, N139 1.72", "N130": "C131 1.45, C129 1.45, Si127 1.71"}, "bader_charges_e": {"Si127": 3.12, "N130": -1.54}, "homo_lumo_gap_eV": {"r²SCAN+rVV10": 4.7, "HSE06-D3(BJ)": 5.07}}, {"state": "the adsorbed complex", "is": "a minimum off the path, the lowest that was found with the gas whole, which may lie at another site", "energy_eV": -1.33, "lengths_Å": {"Si127–N130": 1.78, "N130–Zr100": 2.6, "N148–Zr104": 2.61}, "bonded_neighbours_Å": {"Zr100": "O107 2.04, O79 2.05, O113 2.11, O94 2.11, O109 2.22, O89 2.35, N130 2.60", "Zr104": "O83 2.04, O106 2.15, O113 2.16, O109 2.18, O87 2.21, O116 2.23, N148 2.61", "Si127": "H128 1.47, N139 1.72, N148 1.77, N130 1.78", "N130": "C131 1.48, C129 1.49, Si127 1.78, Zr100 2.60", "N148": "C147 1.49, C149 1.49, Si127 1.77, Zr104 2.61"}, "bader_charges_e": {"Zr100": 2.66, "Zr104": 2.67, "Si127": 3.09, "N130": -1.49, "N148": -1.5, "sum over the atoms from the gas": 0.08}, "gap_eV": {"r²SCAN+rVV10": 3.82, "HSE06-D3(BJ)": 4.91}, "dipole_e_Å": 0.5, "other_bonds_since_the_reactants": "Zr100–N130 and Zr104–N148 formed, and Zr104–O120 parted"}, {"state": "the path's start", "is": "a minimum", "energy_eV": -1.16, "lengths_Å": {"H121–N130": 1.67, "Si127–O113": 1.82, "O115–H121": 1.01, "Si127–N130": 1.81}, "bonded_neighbours_Å": {"O113": "Si127 1.82, Zr92 2.21, Zr104 2.33, Zr100 2.51", "O115": "H121 1.01, Zr105 2.13, Zr92 2.16", "H121": "O115 1.01", "Si127": "H128 1.54, N130 1.81, N139 1.85, N148 1.85, O113 1.82", "N130": "C131 1.46, C129 1.47, Si127 1.81"}, "bader_charges_e": {"O113": -1.5, "O115": -1.33, "H121": 0.61, "Si127": 3.11, "N130": -1.45, "sum over the atoms from the gas": 0.19}, "gap_eV": {"r²SCAN+rVV10": 3.48, "HSE06-D3(BJ)": 4.48}, "dipole_e_Å": 0.15, "other_bonds_since_the_reactants": "Zr100–N139 and Zr104–N148 formed, and Zr104–O120 parted"}, {"state": "saddle 1", "is": "a saddle", "energy_eV": -1.12, "lengths_Å": {"H121–N130": 1.34, "Si127–O113": 1.79, "O115–H121": 1.15, "Si127–N130": 1.88}, "angles_deg": {"O115–H121–N130": 169, "Si127–N130–H121": 111, "N130–Si127–O113": 92}, "imaginary_wavenumber_per_cm": 368, "bonded_neighbours_Å": {"O113": "Si127 1.79, Zr92 2.23, Zr104 2.36, Zr100 2.49", "O115": "H121 1.15, Zr105 2.08, Zr92 2.12", "H121": "O115 1.15, N130 1.34", "Si127": "H128 1.54, O113 1.79, N139 1.84, N148 1.86, N130 1.88", "N130": "H121 1.34, C129 1.47, C131 1.47, Si127 1.88"}, "bader_charges_e": {"O113": -1.51, "O115": -1.3, "H121": 0.58, "Si127": 3.1, "N130": -1.39}, "gap_eV": {"r²SCAN+rVV10": 3.91, "HSE06-D3(BJ)": 4.91}, "dipole_e_Å": 0.28, "other_bonds_since_the_reactants": "Zr100–N139 and Zr104–N148 formed, and Zr104–O120 parted"}, {"state": "intermediate 1", "is": "a minimum", "energy_eV": -1.21, "lengths_Å": {"H121–N130": 1.08, "Si127–O113": 1.74, "O115–H121": 1.5, "Si127–N130": 1.96}, "other_bonds_since_the_reactants": "Zr100–N139 and Zr104–N148 formed, and Zr100–O113 and Zr104–O120 parted"}, {"state": "saddle 2", "is": "a saddle", "energy_eV": -0.78, "lengths_Å": {"H121–N130": 1.03, "Si127–O113": 1.64, "O115–H121": 1.74, "Si127–N130": 2.74}, "angles_deg": {"O115–H121–N130": 157, "Si127–N130–H121": 93, "N130–Si127–O113": 85}, "imaginary_wavenumber_per_cm": 120, "bonded_neighbours_Å": {"O113": "Si127 1.64, Zr92 2.23, Zr104 2.47", "O115": "Zr92 2.00, Zr105 2.00", "H121": "N130 1.03", "Si127": "H128 1.48, O113 1.64, N148 1.78, N139 1.80", "N130": "H121 1.03, C129 1.45, C131 1.45"}, "bader_charges_e": {"O113": -1.57, "O115": -1.25, "H121": 0.46, "Si127": 3.08, "N130": -1.11}, "gap_eV": {"r²SCAN+rVV10": 3.75, "HSE06-D3(BJ)": 4.79}, "dipole_e_Å": 0.39, "other_bonds_since_the_reactants": "Zr100–N139 and Zr104–N148 formed, and Zr100–O113 and Zr104–O120 parted"}, {"state": "the path's end", "is": "a minimum", "energy_eV": -1.63, "lengths_Å": {"H121–N130": 1.02, "Si127–O113": 1.64, "O115–H121": 1.92, "Si127–N130": 4.17}, "bonded_neighbours_Å": {"O113": "Si127 1.64, Zr92 2.27, Zr104 2.37, Zr100 2.40", "O115": "Zr92 1.99, Zr105 2.04", "H121": "N130 1.02", "Si127": "H128 1.47, O113 1.64, N148 1.75, N139 1.75", "N130": "H121 1.02, C131 1.45, C129 1.46"}, "bader_charges_e": {"O113": -1.58, "O115": -1.25, "H121": 0.42, "Si127": 3.12, "N130": -1.08}, "gap_eV": {"r²SCAN+rVV10": 3.76, "HSE06-D3(BJ)": 4.86}, "dipole_e_Å": 0.48, "other_bonds_since_the_reactants": "Zr100–N139 and Zr104–N148 formed, and Zr104–O120 parted"}, {"state": "the surface after the step", "is": "a minimum", "lengths_Å": {"Si127–O113": 1.64}, "stiff_vibrations_per_cm": [2267], "bonded_neighbours_Å": {"O113": "Si127 1.64, Zr92 2.27, Zr100 2.36, Zr104 2.36", "O115": "Zr92 1.97, Zr105 2.03", "Si127": "H128 1.47, O113 1.64, N148 1.75, N139 1.76"}, "bader_charges_e": {"O113": -1.57, "O115": -1.25, "Si127": 3.12}, "gap_eV": {"r²SCAN+rVV10": 4.37, "HSE06-D3(BJ)": 5.48}, "band_edges_from_the_vacuum_eV": {"r²SCAN+rVV10": {"highest_filled": -5.9, "lowest_empty": -1.53}, "HSE06-D3(BJ)": {"highest_filled": -6.58, "lowest_empty": -1.1}}, "dipole_e_Å": 0.44, "other_bonds_since_the_reactants": "Zr100–N139 and Zr104–N148 formed, and Zr104–O120 parted"}, {"state": "the leaving gas", "is": "a molecule of C₂H₇N", "lengths_Å": {"H121–N130": 1.01}, "bonded_neighbours_Å": {"H121": "N130 1.01", "N130": "H121 1.01, C129 1.45, C131 1.45"}, "bader_charges_e": {"H121": 0.34, "N130": -1.03}, "homo_lumo_gap_eV": {"r²SCAN+rVV10": 5.15, "HSE06-D3(BJ)": 5.61}}]}, "structures": {"about": "Positions in Å of the reacting groups and the atoms that hold them, with the vacuum along +z. The slab is periodic in its plane, so two bonded atoms may be printed a cell apart. The minima and saddles are r²SCAN+rVV10's.", "the path's start": "Zr92 2.11 9.19 14.11; Zr100 5.25 10.74 14.54; Zr104 5.11 7.21 14.82; Zr105 -0.69 10.98 14.81; O113 3.77 8.97 15.54; O115 1.01 10.10 15.72; H121 1.50 9.95 16.59; Si127 4.13 9.16 17.32; H128 4.55 9.34 18.79; C129 2.07 9.76 19.12; N130 2.38 9.20 17.80; C131 1.56 8.01 17.62; H132 2.59 10.69 19.30; H133 0.99 9.95 19.17; H134 2.32 9.06 19.92; H135 1.71 7.29 18.44; H136 0.49 8.28 17.61; H137 1.78 7.51 16.69; C138 6.30 10.96 17.53; N139 4.98 10.75 16.90; C140 4.11 11.81 17.43; H141 6.62 11.99 17.32; H142 6.24 10.82 18.62; H143 7.04 10.28 17.13; H144 4.50 12.78 17.16; H145 3.09 11.73 17.03; H146 4.06 11.74 18.53; C147 4.37 6.49 17.91; N148 5.10 7.58 17.22; C149 6.39 7.72 17.92; H150 4.18 6.77 18.96; H151 3.44 6.24 17.41; H152 4.99 5.60 17.90; H153 6.81 6.73 18.10; H154 6.26 8.20 18.89; H155 7.09 8.31 17.33", "saddle 1": "Zr92 2.07 9.21 14.12; Zr100 5.25 10.73 14.53; Zr104 5.11 7.21 14.81; Zr105 -0.67 10.97 14.83; O113 3.77 9.00 15.54; O115 1.00 10.09 15.71; H121 1.61 9.86 16.66; Si127 4.12 9.18 17.29; H128 4.42 9.30 18.79; C129 1.92 10.05 18.91; N130 2.29 9.33 17.68; C131 1.60 8.03 17.72; H132 2.20 11.10 18.86; H133 0.83 10.00 19.03; H134 2.39 9.61 19.79; H135 1.85 7.47 18.62; H136 0.52 8.21 17.70; H137 1.85 7.44 16.85; C138 6.34 10.93 17.57; N139 5.03 10.74 16.92; C140 4.18 11.83 17.44; H141 6.68 11.95 17.37; H142 6.27 10.77 18.65; H143 7.08 10.25 17.16; H144 4.61 12.79 17.18; H145 3.18 11.79 17.01; H146 4.10 11.75 18.53; C147 4.37 6.48 17.90; N148 5.07 7.59 17.21; C149 6.36 7.74 17.91; H150 4.20 6.74 18.96; H151 3.44 6.21 17.42; H152 5.02 5.60 17.86; H153 6.78 6.76 18.11; H154 6.22 8.24 18.88; H155 7.06 8.33 17.32", "saddle 2": "Zr92 1.98 9.27 14.20; Zr100 5.29 10.77 14.49; Zr104 5.12 7.16 14.77; Zr105 -0.68 10.97 14.84; O113 3.60 8.88 15.69; O115 0.92 10.11 15.68; H121 1.30 9.58 17.30; Si127 4.23 9.08 17.19; H128 3.96 9.25 18.64; C129 1.54 9.54 19.34; N130 1.62 8.93 18.03; C131 0.77 7.75 17.94; H132 2.06 10.50 19.35; H133 0.50 9.71 19.66; H134 2.02 8.89 20.09; H135 1.18 6.94 18.55; H136 -0.26 7.95 18.28; H137 0.74 7.43 16.90; C138 6.25 11.02 17.61; N139 5.01 10.67 16.90; C140 3.95 11.61 17.36; H141 6.49 12.06 17.41; H142 6.13 10.89 18.70; H143 7.07 10.40 17.26; H144 4.22 12.63 17.10; H145 2.99 11.38 16.88; H146 3.82 11.54 18.45; C147 4.40 6.53 17.90; N148 5.20 7.59 17.23; C149 6.46 7.74 17.97; H150 4.25 6.77 18.96; H151 3.43 6.40 17.42; H152 4.94 5.59 17.82; H153 6.89 6.75 18.16; H154 6.30 8.22 18.94; H155 7.17 8.34 17.40", "the path's end": "Zr92 2.00 9.28 14.13; Zr100 5.29 10.75 14.47; Zr104 5.12 7.14 14.74; Zr105 -0.64 10.97 14.83; O113 3.87 9.05 15.39; O115 0.97 10.02 15.66; H121 0.26 8.64 16.79; Si127 4.21 9.12 17.00; H128 3.00 9.03 17.83; C129 0.20 8.97 18.77; N130 0.22 8.06 17.64; C131 -0.94 7.20 17.62; H132 1.01 9.69 18.67; H133 -0.75 9.54 18.84; H134 0.33 8.42 19.70; H135 -1.03 6.68 18.57; H136 -1.89 7.73 17.43; H137 -0.82 6.40 16.87; C138 6.14 11.16 17.74; N139 4.91 10.73 17.07; C140 3.80 11.64 17.46; H141 6.34 12.20 17.46; H142 6.07 11.09 18.83; H143 6.99 10.56 17.41; H144 4.07 12.66 17.20; H145 2.88 11.38 16.92; H146 3.60 11.57 18.53; C147 4.61 6.67 18.14; N148 5.24 7.75 17.35; C149 6.59 7.99 17.89; H150 4.60 6.93 19.21; H151 3.61 6.48 17.78; H152 5.21 5.77 18.01; H153 7.08 7.03 18.06; H154 6.56 8.51 18.85; H155 7.19 8.58 17.19"}, "notes_on_the_results": {"doubts": ["This path's product lies 0.7 eV above the lowest that was found in r²SCAN+rVV10, so the rise to it is this path's alone, and the step's may be far lower."]}, "run_times": ["search for the step's paths with the learned potential PET-MAD and D3(BJ) (155 atoms): 9,111 s on 16 vCPUs (AMD EPYC).", "first guesses at the step's saddles with the learned potential PET-MAD and D3(BJ) (155 atoms): 737 s on 16 vCPUs (AMD EPYC).", "searches for saddles and their ends with a learned potential, and not DFT, 3 runs (155 atoms): 47 to 194 s each on one shared H100.", "turning groups about their bonds, with no energies: 3 s on 4 vCPUs (Intel Xeon).", "relaxations with a learned potential, and not DFT, 2 runs (145 to 155 atoms): 38 to 58 s each on one shared H100.", "checks of the proposed structures with the learned potential PET-MAD and D3(BJ), 2 runs (155 atoms): 77 to 653 s each on 8 vCPUs (AMD EPYC).", "r²SCAN+rVV10 relaxation in our DFT code, with the learned potential PET-MAD choosing the steps, 12 runs (126 to 155 atoms): 38 to 155 s each on 16 vCPUs (AMD EPYC, AMD EPYC 9755, Intel Xeon).", "r²SCAN+rVV10 single point in our DFT code, with a search for lower electronic states, 22 runs (126 to 155 atoms): 76 to 319 s each on 16 vCPUs (AMD EPYC, AMD EPYC 9755, Intel Xeon, Intel Xeon 6975P-C).", "r²SCAN+rVV10 relaxation of a molecule in our DFT code, with the learned potential PET-MAD choosing the steps, 4 runs (10 to 29 atoms): 29 to 43 s each on 8 vCPUs (AMD EPYC, AMD EPYC 9755, Intel Xeon).", "r²SCAN+rVV10 single point of a molecule in our DFT code, with a search for lower electronic states, 4 runs (10 to 29 atoms): 22 to 45 s each on 8 vCPUs (AMD EPYC, AMD EPYC 9755).", "r²SCAN+rVV10 search for saddles and their ends in our DFT code, with the learned potential PET-MAD choosing the steps, 4 runs (155 atoms): 480 to 3,961 s each on 16 vCPUs (AMD EPYC 9755, Intel Xeon).", "search for the lowest product with the learned potential PET-MAD and D3(BJ) (155 atoms): 467 s on 16 vCPUs (Intel Xeon).", "relaxations with the learned potential PET-MAD and D3(BJ) (145 atoms): 146 s on 16 vCPUs (AMD EPYC).", "rev-vdW-DF2 single point in our DFT code, with a search for lower electronic states, 2 runs (126 to 145 atoms): 55 to 99 s each on 16 vCPUs (AMD EPYC, Intel Xeon).", "RPBE single point in our DFT code, with a search for lower electronic states, 2 runs (126 to 145 atoms): 30 to 44 s each on 16 vCPUs (AMD EPYC).", "HSE06-D3(BJ) single point in our DFT code, with a search for lower electronic states (145 atoms): 20 s on one H100.", "ωB97M-V single point in our DFT code, with a search for lower electronic states (145 atoms): 42 s on one H100.", "rev-vdW-DF2 single point of a molecule in our DFT code, with a search for lower electronic states, 2 runs (10 to 29 atoms): 16 to 37 s each on 8 vCPUs (AMD EPYC).", "RPBE single point of a molecule in our DFT code, with a search for lower electronic states, 2 runs (10 to 29 atoms): 7 to 26 s each on 8 vCPUs (AMD EPYC).", "HSE06-D3(BJ) single point of a molecule in our DFT code, with a search for lower electronic states (29 atoms): 10 s on one H200.", "ωB97M-V single point of a molecule in our DFT code, with a search for lower electronic states (29 atoms): 14 s on one H200.", "HSE06-D3(BJ) single point of a molecule in our DFT code, with a search for lower electronic states (10 atoms): 19 s on 8 vCPUs (AMD EPYC).", "ωB97M-V single point of a molecule in our DFT code, with a search for lower electronic states (10 atoms): 49 s on 8 vCPUs (AMD EPYC).", "HSE06-D3(BJ) single point in our DFT code, with a search for lower electronic states (126 atoms): 22 s on one H200.", "ωB97M-V single point in our DFT code, with a search for lower electronic states (126 atoms): 45 s on one H200.", "rev-vdW-DF2 single points on 6 structures in our DFT code, with a search for lower electronic states, 2 runs (155 atoms): 604 to 618 s each on 16 vCPUs (AMD EPYC 9755).", "RPBE single points on 6 structures in our DFT code, with a search for lower electronic states, 2 runs (155 atoms): 480 to 497 s each on 16 vCPUs (AMD EPYC 9755).", "HSE06-D3(BJ) single points on 6 structures in our DFT code, with a search for lower electronic states (155 atoms): 4,788 s on 16 vCPUs (AMD EPYC 9755).", "ωB97M-V single points on 6 structures in our DFT code, with a search for lower electronic states, 2 runs (155 atoms): 253 to 255 s each on one H100.", "r²SCAN+rVV10 force constants by finite differences in our DFT code, 12 runs (126 to 155 atoms): 1,083 to 3,080 s each on 16 vCPUs (AMD EPYC, AMD EPYC 9755, Intel Xeon, Intel Xeon 6975P-C).", "r²SCAN+rVV10 force constants by finite differences in our DFT code, 2 runs (10 to 29 atoms): 170 to 836 s each on 8 vCPUs (AMD EPYC).", "search for paths from the adsorbed complex with the learned potential PET-MAD and D3(BJ) (155 atoms): 6,878 s on 8 vCPUs (AMD EPYC 9755).", "r²SCAN+rVV10 search for a saddle in our DFT code, with the learned potential PET-MAD choosing the steps (155 atoms): 223 s on 16 vCPUs (AMD EPYC 9755).", "HSE06-D3(BJ) single points on 6 structures in our DFT code, with a search for lower electronic states (155 atoms): 111 s on one H100."]}